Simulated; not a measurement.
{"formula": "LaY7O12", "space_group": "C2/c", "property": "surface energy and band edges", "of": {"face": "(1 1 0)", "terminations": ["YO2, with O at 0.16 Å beneath it as cut", "YO2, with Y2O2 at 0.19 Å, YO2 at 0.36 Å and O at 1.70 Å beneath it as cut"]}, "method": {"name": "r²SCAN on a slab, with HSE06 for the band edges that are marked so", "program": "dft", "known_error": "In our tests on ten faces, ionisation energies were on average 0.4 eV off in HSE06 and 0.8 in r²SCAN, and up to 1.1 and 1.7 too low (MgO), and seven faces' affinities 0.3 and 0.4 eV off on average, and up to 0.9 and 1.2; the surface energy is untested."}, "notes": ["The band edges are the crystal's own, and leave out the face's states in the gap, which either side may hold.", "The cut breaks 11.1 Y–O (2.26 to 2.38 Å) and 3.7 La–O (2.39 to 2.43 Å) bonds per nm², for the two new faces together.", "The slab's two sides differ, so its energy and stress are their means, and any pair of numbers is in the order of the terminations.", "The slab is bare and stoichiometric. A learned potential (PET-OMat) chose its cut and starting positions, from which r²SCAN relaxed it, with its middle held. A reconstruction may have been missed.", "The remaining notes are on the crystal's structure and ground state.", "The gap in r²SCAN is typically 20 to 30% too narrow, by our tests."], "caution": "Some of these results are doubtful; see the notes after them.", "structure": {"cell": {"a": 15.083, "b": 10.706, "c": 10.697, "beta": 134.75}, "sites": [["La", "4a", 0, 0, 0], ["Y", "4b", 0, 0.5, 0], ["Y", "4e", 0, 0.2235, 0.25], ["Y", "4e", 0, 0.7151, 0.25], ["Y", "8f", 0.2194, 0.2513, 0.721], ["Y", "8f", 0.2463, 0.4982, 0.5269], ["O", "8f", 0.0967, 0.3718, 0.4577], ["O", "8f", 0.1067, 0.1333, 0.7555], ["O", "8f", 0.1278, 0.3584, 0.0296], ["O", "8f", 0.1333, 0.1453, 0.2381], ["O", "8f", 0.1407, 0.404, 0.7699], ["O", "8f", 0.1463, 0.107, 0.5146]], "relaxed_in": "r²SCAN", "starting_structure": "an ordered model of a disordered alloy, made by putting other elements into a structure from the Materials Project or the Crystallography Open Database and relaxing it with the learned potential PET-OMat", "slab": {"atoms": 120, "thickness_A": 22.7, "surface_cell": {"a": 9.25, "b": 9.29, "gamma": 70.5}}}, "values": {"mean_surface_energy_J_per_m2": 1.22, "ionisation_energy_eV": [4.7, 5.08], "electron_affinity_eV": [0.09, 0.47], "ionisation_energy_hse06_eV": [5.35, 5.75], "electron_affinity_hse06_eV": [-0.22, 0.18], "filled_surface_states_above_valence_top_eV": 0.24, "empty_surface_states_below_conduction_bottom_eV": 0.87, "mean_tensile_surface_stress_averaged_over_directions_N_per_m": 0.5, "outer_atoms_move_out_from_slab_middle_A": [{"O": -0.07, "Y": -0.29}, {"O": -0.07, "Y": -0.21}]}, "ground_state": {"method": "r²SCAN", "program": "dft", "energy_above_hull_meV_per_atom": 13, "magnetic_order": "none"}, "notes_on_the_results": {"notes": ["The lowest of the face's empty states lies only 0.96 eV under the lower of the two vacuum levels. If it's on that side, it may reach well outside the face."]}, "run_times": {"this_property": ["The learned potential PET-OMat, first guess at the structure, which DFT may not use (40 atoms): 14 s on 4 vCPUs (AMD EPYC).", "The learned potential PET-OMat, screening and relaxations of candidate slabs, 4 runs: from 80 s (at most 128 atoms, 1 face) to 6.1 min (at most 128 atoms, 12 faces) on 16 vCPUs (AMD EPYC), summing to 13 min.", "r²SCAN relaxation in a fixed cell, 6 runs (4 k-points, cell with vacuum): from 41 s (80 atoms, 4 steps) to 5.0 min (240 atoms, 4 steps) on 16 vCPUs (AMD EPYC), summing to 11 min.", "r²SCAN single point, 14 runs: from 10 s (40 atoms, 32 k-points) to 4.2 min (240 atoms, 4 k-points, cell with vacuum) on 16 vCPUs (AMD EPYC), summing to 18 min.", "r²SCAN single point with band energies, 3 runs (bands at 14 k-points, cell with vacuum): from 3.5 min (120 atoms, 9 k-points) to 8.2 min (240 atoms, 4 k-points) on 16 vCPUs (AMD EPYC), summing to 15 min.", "r²SCAN single point with band energies, 2 runs (40 atoms, bands at 1 k-point): 22 s (2×2×2 k-mesh) and 23 s (16 k-points) on 4 vCPUs (AMD EPYC).", "HSE06 single point with band energies (40 atoms, 2×2×2 k-mesh, bands at 3 k-points): 37 s on 16 vCPUs (AMD EPYC).", "HSE06 single point, 3 runs (cell with vacuum): from 33 min to 36 min (both of those: 80 atoms, 4 k-points) on 32 vCPUs, summing to 1.7 h.", "Together these used 70 vCPU-hours.", "These runs were for 3 cuts of its faces together."]}}